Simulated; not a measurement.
{"step": "MoO2Br2* → MoO2Br* + Br*", "covered_by": "Si*, 12 in the cell, or 8.9 a nm²", "face": "Mo₃Si(110)", "about": "Part of a network of reactions for the thermal atomic layer deposition of Mo3Si on itself. The slab was cut from the crystal at rev-vdW-DF2's lattice (a = 4.891 Å), and is 6.7 Å thick, with its lowest 44% of atoms held and Si outermost. In rev-vdW-DF2 it had the lowest surface energy of 15 endings of 5 low-index faces that aren't polar, each in its smallest cell, at chemical potentials midway between those of the film's equilibria with its two neighbouring solids. In rev-vdW-DF2's tests of this slab with Cl, CO and an adatom, a finer k-mesh than the energies' moved an energy of adsorption by up to 0.008 eV (0.5%), a wider cell (where the site was the same) by 0.005 eV (0.3%), and more held layers by 0.05 eV (3.1%), where the percentages are of those energies' mean size.", "method": "Plane-wave PAW DFT in our DFT code. rev-vdW-DF2 made the structures and vibrations, from starts that learned potentials proposed, and r²SCAN+rVV10, optB88-vdW and RPBE are single points on those structures. optB88-vdW is close kin to rev-vdW-DF2, so their agreement shows little. RPBE has no dispersion, so it binds large fragments too weakly, to the slab and to each other. A star marks what is adsorbed. Energies are electronic, with no zero-point energy unless they say so. PET-MAD ran with D3 dispersion. The slab is Mo48Si24, with its lowest 32 atoms held, in a cell of 1.35 nm² by 25 Å, with a dipole correction. Its k-mesh is 2×2 shifted for structures and 3×3 shifted for energies, which are extrapolated from a Gaussian smearing of 0.2 eV. Each energy had a search for lower electronic states. rev-vdW-DF2's also tested for a magnet, and the other methods have spin only where it found one. In a bond or a structure the slab's atoms are marked (s) and the layer's (l), and z is from the slab's highest atom under the layer alone. Atoms count as bonded within 1.22 times the sum of their covalent radii plus 0.1 Å, and hollows of different stacking aren't told apart. Wavenumbers are with the slab held still, so by the reduced mass the stretch of a bond to one of its atoms is too low, by up to about half where that atom is much the lighter. The layer is held still too, so the stretch of a heavy atom's bond to one of its light atoms can be several times too low. The layer serves as the surface. Its atoms stay near their places in the lowest arrangement found in which all touch the slab, and none of the slab's moves by over about 1.8 Å. Each energy is taken against that layer alone. Whatever the equation names is added to the whole layer. Whether such a layer would form, or last at a process's temperature, isn't tested here. Each reactant and product is at its lowest found, in a cell of its own with the whole layer.", "the_layer_alone_in_rev-vdW-DF2": {"copies_by_their_bonds": {"Si to 3 Mo and 2 Si": 6, "Si to 2 Mo and 2 Si": 4, "Si to 3 Mo and 1 Si": 2}, "contacts_of_bonding_length_between_copies": {"Si–Si": 9}}, "search": "The learned potential PET-MAD began 18 scans and 40 guesses with the bonds half made, and refined the lowest. DFT tried 2 of its lowest paths, and a lower one may exist. Moves between sites are taken to be faster than the step.", "known_errors": ["Against 15 barriers of small molecules on Ru, Rh, Ir and NiAl, derived from measurements (three are those of functionals that match molecular beams, one of them RPBE), the mean absolute error was 0.41 eV (46% of the mean size) in rev-vdW-DF2, 0.50 (55%) in r²SCAN+rVV10, 0.35 (39%) in optB88-vdW and 0.16 (18%) in RPBE. On average rev-vdW-DF2 put the 7 from the gas 0.56 eV (77%) too low, the 5 splittings on the surface 0.29 eV (31%) too low and the 3 recombinations 0.28 eV (22%) too high. In rev-vdW-DF2, 29 differences between them of over 0.2 eV (0.87 on average) were 58% off, and 86% had the right sign. So rev-vdW-DF2 missed our pass mark (0.2 eV and 25%, with differences under 50% off and 85% right in sign). RPBE met it. Trends between faces are barely tested. No measured case had a halogen, a precursor or a large ligand, or was on Mo or a silicide.", "In all 26 whole reactions that were checked against tabulated enthalpies (of metal halides, carbonyls and RuO₄), all four methods put the way from the gaseous precursor to the film too far uphill, by a mean 1.6 to 1.9 eV a molecule (47% to 57% of the mean size). Their spread doesn't show this error, and how it's shared among the steps is unknown.", "That check is of clean faces. Among spectators only two values were checked, water's binding among O on Ru and CO's barrier to burning among O on Rh (with 0.44 of a layer, against the measured 0.5), and the mean absolute error was 0.18 eV (20% of the mean size) in rev-vdW-DF2, 0.33 (37%) in r²SCAN+rVV10, 0.18 (21%) in optB88-vdW and 0.27 (30%) in RPBE. These are too few for a pass.", "A lower arrangement may exist. A fragment that is no step's reactant has seldom had such a start.", "Of 161 random states and tops on covered faces, a search twice as long from another seed found one lower by over 0.1 eV for 29 (18%), by 1.12 eV at most, and only a higher one for 25. It found one for 1 of the 2 that had none.", "In 14 random cases with no spin in the narrower cells, VASP's r²SCAN+rVV10 gave the saddles' heights over their two ends within 0.008 eV of this program's on average (1.0% of their mean size), and 0.04 eV at worst."], "outcome": "The top is a saddle that was converged on DFT's forces, with a negative curvature along its mode. DFT relaxations from its two sides gave the structures before and after it. Those could stop at 0.05 eV/Å, so either may be a shelf and no true minimum.", "top_above_the_reactants_eV": {"covered": {"rev-vdW-DF2": 0.26, "r²SCAN+rVV10": 0.26, "optB88-vdW": 0.27}, "clean": {"rev-vdW-DF2": 0.5, "r²SCAN+rVV10": 0.57, "optB88-vdW": 0.48, "RPBE": 0.26}}, "top_above_the_free_molecule_eV": {"covered": {"rev-vdW-DF2": -2.42, "r²SCAN+rVV10": -2.84, "optB88-vdW": -2.46, "RPBE": -0.83, "range": "2.01 eV, 94% of their mean size (0.42 eV without RPBE)", "signs": "agree"}, "clean": {"rev-vdW-DF2": -2.88, "r²SCAN+rVV10": -3.05, "optB88-vdW": -2.86, "RPBE": -1.06}}, "rise_of_the_top_from_the_clean_face_eV": {"rev-vdW-DF2": 0.46, "r²SCAN+rVV10": 0.21, "optB88-vdW": 0.4, "RPBE": 0.24, "range": "0.25 eV, 76% of their mean size (0.25 eV without RPBE)", "signs": "agree"}, "rates": {"about": "By transition-state theory, at kT/h over the highest in free energy of the top and the two sides, with no tunnelling, diffusion or count of equivalent paths. Where two fragments meet, a constant is per site, and is to be multiplied by both coverages. The adsorbate's atoms vibrate harmonically on a rigid slab, with imaginary modes and those under 50 cm⁻¹ raised to that, which understates the entropy of what is loosely bound. They leave out the layer's own vibrations and the entropy of its arrangements. The products apart have no energy here, so no rise to them is counted.", "°C": [200, 300, 400], "forward": {"rev-vdW-DF2_zero_point_change_to_the_top_eV": -0.01, "rev-vdW-DF2_prefactor_over_the_top_at_300_°C_per_s": "4.4e+12", "log10_rate_constant_per_s": {"rev-vdW-DF2": [10.0, 10.5, 10.8], "r²SCAN+rVV10": [10.0, 10.5, 10.8], "optB88-vdW": [9.9, 10.4, 10.7], "RPBE": [11.8, 12.0, 12.1], "range": [1.9, 1.6, 1.4], "range_without_RPBE": [0.1, 0.1, 0.1]}}, "from_the_gas": {"about": "Of an ideal gas that is trapped at every collision, and then either leaves or takes this step, on 15 sites a nm².", "collisions_per_site_and_s_at_10_Pa": [4800.0, 4300.0, 4000.0], "log10_chance_per_collision": {"rev-vdW-DF2": [0.0, 0.0, 0.0], "r²SCAN+rVV10": [0.0, 0.0, 0.0], "optB88-vdW": [0.0, 0.0, 0.0], "RPBE": [0.0, 0.0, -0.2], "range": [0.0, 0.0, 0.2], "range_without_RPBE": [0.0, 0.0, 0.0]}}}, "in_rev-vdW-DF2": {"apart": {"MoO2Br2*": "Mo to 1 Mo and 4 Si; Br to 1 Mo; O to 2 Si; O to 1 Si"}, "along_the_path": {"before": {"eV_against_the_top_on_the_structures_mesh": -0.15, "parting_Mo1–Br3_Å": 2.66, "bonded": "Mo to 2 Mo and 4 Si; Br to 1 Si (×2); O to 1 Si (×2)"}, "top": {"eV_against_the_top_on_the_structures_mesh": 0.0, "parting_Mo1–Br3_Å": 3.09, "bonded": "Mo to 2 Mo and 5 Si; Br to 1 Si (×2); O to 1 Si (×2)"}, "after": {"eV_against_the_top_on_the_structures_mesh": -0.33, "parting_Mo1–Br3_Å": 4.0, "bonded": "Mo to 2 Mo and 6 Si; Br to 1 Si (×2); O to 1 Si (×2)"}}, "at_the_top": {"bonds_to_the_slab_Å": {"Mo1–Si(l)": [2.5, 2.82, 2.87], "Mo1–Si(s)": [2.59, 3.09], "Mo1–Mo(s)": [2.97, 3.03], "Br2–Si(l)": [2.49], "Br3–Si(l)": [2.45], "O4–Si(l)": [1.66], "O5–Si(l)": [1.62]}, "own_bonds_Å": {"Mo1–Br2": 2.7, "Mo1–Br3": 3.09, "Mo1–O4": 1.95, "Mo1–O5": 2.09}, "bader_charge_e": -2.43, "bader_charges_e": {"Mo1": 1.19, "Br2": -0.47, "Br3": -0.5, "O4": -1.29, "O5": -1.37}, "work_function_eV": {"the_layer_alone": 4.97, "with_it": 5.34}, "wavenumbers_cm-1": "54i 44 70 76 97 123 133 164 169 206 270 401 500 626 717", "structure_Å": "Mo1 0.00 0.00 1.92; Br2 -0.67 -2.17 3.38; Br3 2.53 -0.36 3.67; O4 0.48 1.78 2.55; O5 -1.91 0.45 2.65; Mo(s) 0.13 -1.67 -0.60; Mo(s) -0.71 1.40 -0.60; Si(s) -2.21 -0.81 -0.09; Si(s) 1.66 0.46 -0.02; Si(l) 0.66 2.70 1.18; Si(l) -2.42 1.36 1.41; Si(l) 1.99 -1.47 1.56; Si(l) -1.15 -3.04 1.10"}}, "doubts": ["Some of these results are doubtful; see the notes after them."], "notes_on_the_results": {"doubts": ["On PET-MAD 17 of 112 starts of MoO2Br2* on the clean face broke up, so it may split as it lands. Its state is only the lowest that stayed whole."]}, "run_times": ["a search for a fragment's layers with the learned potential PET-MAD (104 atoms): 2,033 s on 16 vCPUs (AMD EPYC).", "anneals by molecular dynamics, and relaxations with a learned potential, and not DFT (84 atoms): 94 s on one shared H100.", "relaxations with a learned potential, and not DFT (84 atoms): 1 s on one shared H100.", "rev-vdW-DF2 relaxation of a slab in our DFT code, 5 runs (84 atoms): 54 to 101 s each on 16 vCPUs (AMD EPYC).", "rev-vdW-DF2 single point on a slab in our DFT code, with a search for lower electronic states, 4 runs (84 to 89 atoms): 22 to 727 s each on 16 vCPUs (AMD EPYC, Intel Xeon).", "a search for a fragment's poses with the learned potential PET-MAD (89 atoms): 867 s on 16 vCPUs (AMD EPYC).", "a search for a step's saddles with the learned potential PET-MAD (89 atoms): 704 s on 16 vCPUs (AMD EPYC).", "rev-vdW-DF2 search for a saddle and its ends in our DFT code, with the learned potential PET-MAD choosing the steps (89 atoms): 1,189 s on 16 vCPUs (Intel Xeon).", "r²SCAN+rVV10 single point on a slab in our DFT code, with a search for lower electronic states, 2 runs (84 to 89 atoms): 124 to 233 s each on 16 vCPUs (AMD EPYC, Intel Xeon).", "optB88-vdW single point on a slab in our DFT code, with a search for lower electronic states, 2 runs (84 to 89 atoms): 70 to 95 s each on 16 vCPUs (Intel Xeon).", "RPBE single point on a slab in our DFT code, with a search for lower electronic states, 2 runs (84 to 89 atoms): 61 to 77 s each on 16 vCPUs (Intel Xeon).", "rev-vdW-DF2 force constants of an adsorbate by finite differences in our DFT code (89 atoms): 1,542 s on 16 vCPUs (Intel Xeon)."]}